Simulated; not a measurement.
{"formula": "Ca2RhAuN", "space_group": "P4/mmm", "property": "electric field gradients and quadrupole couplings", "method": {"name": "r²SCAN", "program": "dft", "known_error": "These runs use's own PAW data, which differ from the ground state's."}, "notes": ["The gradients are for atoms at rest. Vzz is the tensor's principal value of largest size. A coupling is the size of eQVzz/h, for the isotope's tabulated quadrupole moment Q (Stone, IAEA, INDC(NDS)-0833, 2021).", "Spin–orbit coupling is left out, which can move the gradients at and beside Au. In our tests it moved some heavy elements' by next to nothing, and Bi's in Bi₂Se₃ by over half."], "caution": "Some of these results are doubtful; see the notes after them.", "structure": {"cell": {"a": 5.003, "c": 3.776}, "sites": [["Ca", "2e", 0, 0.5, 0.5], ["Rh", "1a", 0, 0, 0], ["Au", "1c", 0.5, 0.5, 0], ["N", "1b", 0, 0, 0.5]], "relaxed_in": "r²SCAN", "starting_structure": "a calculated one from the Open Quantum Materials Database"}, "values": {"sites": {"Ca": {"Vzz_1e21_V_per_m2": -4.23, "asymmetry": 0.4, "isotope": "43Ca", "quadrupole_coupling_size_MHz": 4.17, "highest_NQR_line_MHz": 0.879}, "Rh": {"Vzz_1e21_V_per_m2": -16.5, "asymmetry": 0.0}, "Au": {"Vzz_1e21_V_per_m2": -2.82, "asymmetry": 0.0, "Vzz_axis": "along c", "isotope": "197Au", "quadrupole_coupling_size_MHz": 37.2, "highest_NQR_line_MHz": 18.6}, "N": {"Vzz_1e21_V_per_m2": -3.34, "asymmetry": 0.0, "isotope": "14N", "quadrupole_coupling_size_MHz": 1.65, "highest_NQR_line_MHz": 1.24}}}, "ground_state": {"method": "r²SCAN", "program": "dft", "energy_above_hull_meV_per_atom": 0, "magnetic_order": "none"}, "notes_on_the_results": {"notes": ["By Löwdin's projections in the DFT code, Au's d orbitals hold 9.74 electrons, and dxy + dx²−y² − (dxz + dyz)/2 − dz² is +0.02, with z along the axis of Vzz. These counts move charge from anions to cations, so they compare only between sites with like neighbours, and to about 0.03 electron. A positive imbalance makes Vzz more positive, but uneven p orbitals, which aren't counted, often outweigh it.", "The gradient at Au is less sure than the known error says. Those of linear gold(I) were 11 to 38% too small, and those of square-planar gold(III) up to 1.9 mm/s off, most of all where the measured one is near zero.", "At Ca, Rh and N, a coarser mesh of k-points may change the gradient by up to a quarter, or by 0.04 × 10²¹ V/m² where it is small."]}, "run_times": {"this_property": ["r²SCAN single point with electric field gradients (5 atoms, 3,840 k-points): 1.7 min on 4 vCPUs (Intel Xeon).", "r²SCAN single point with electric field gradients on a coarser k-mesh as a check (5 atoms, 1,944 k-points): 12 s on 4 vCPUs (Intel Xeon).", "r²SCAN single point (5 atoms, 882 k-points): 13 s on 4 vCPUs (AMD EPYC).", "Together these used 8.3 vCPU-minutes."]}}